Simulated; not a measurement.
{"formula": "Ta2FeCo9", "space_group": "P4/mmm", "property": "relaxed structure and formation energy", "method": {"name": "r²SCAN", "program": "dft", "known_error": "On magnetic metals in our tests, it missed measured formation enthalpies by 0.08 eV per atom and volumes by 2% on average. Its competing phases and elements may have used any of our builds. Put on one zero, their energies agreed within 0.13 meV per atom in nine of ten, but about one magnetic run in fifty ended in another state."}, "notes": ["A learned potential took the relaxation's first steps, and DFT finished it. No distortion of lower symmetry was looked for, except any that an order of spins or orbitals brings, so the crystal may be unstable against one.", "The values with spin–orbit coupling rest on a further run, with no atom moved and the spins started along c. All the others leave it out.", "The hull is built from a list of measured and predicted phases of these elements, in the same method. Most of those were relaxed by a learned potential and then loosely by DFT, which in a few left the potential's cell as it was.", "In our tests the cohesive energies of 22 transition metals missed by 0.4 eV per atom on average, and a compound carries its elements' errors in proportion.", "The states at the Fermi level are averaged over about 0.1 eV.", "A label such as Co1 counts that element's sites, in the structure's order.", "The formation energy is relative to bcc Ta, ferromagnetic bcc Fe and ferromagnetic fcc Co (lower in r²SCAN than its usual form).", "Our list of phases has no other structure of this formula, so none was compared.", "r²SCAN puts the magnetic metals Cr, Fe and Co too low in energy beside many of their compounds, so one that has been made can seem unstable, most of all where that element is among its competing phases. In our tests, the formation energies of CoSb, Co₂P, Zr₂Co, HfCo₂, FeGe, FeSi and Cr₃Si lay about 0.1 to 0.2 eV per atom above measured ones, but those of Pt's alloys with Cr or Fe (CrPt₃, FePt, FePt₃ and Fe₃Pt) lay about as far below.", "r²SCAN can give a metal moments that are too large, or that the real one lacks, and can choose the wrong order."], "values": {"formation_energy_eV_per_atom": -0.041, "energy_above_hull_meV_per_atom": 64, "cohesive_energy_eV_per_atom": 5.3, "band_gap_eV": 0.0, "states_at_fermi_level_per_eV_per_atom": 0.46, "unenhanced_sommerfeld_coefficient_mJ_per_K2_per_mol_of_atoms": 1.07, "density_g_per_cm3": 11.25, "volume_Å3_per_atom": 11.66, "magnetic_order": "ferromagnetic", "kind_of_order_is_decided_in_this_method": true, "net_moment_μB_per_formula_unit": 12.36, "formation_energy_with_spin_orbit_eV_per_atom": -0.045, "band_gap_with_spin_orbit_eV": 0.0, "states_at_fermi_level_with_spin_orbit_per_eV_per_atom": 0.46, "dimensions_of_bonding": 3, "is_polar": false, "nearest_neighbours_Å": {"Co–Co": 2.48, "Fe–Co": 2.48, "Ta–Co": 2.54}, "neighbours": {"Ta": "12 Co (8 at 2.54 and 4 at 2.63 Å) [cuboctahedron]", "Fe": "12 Co (8 at 2.48 and 4 at 2.54 Å) [cuboctahedron]", "Co1": "8 Co at 2.48 Å and 4 Fe at 2.54 Å [cuboctahedron]", "Co2": "4 Ta at 2.54 Å and 8 Co (4 at 2.54 and 4 at 2.56 Å) [cuboctahedron]", "Co3": "4 Ta at 2.54 Å and 8 Co (4 at 2.56 and 4 at 2.61 Å) [cuboctahedron]", "Co4": "2 Fe at 2.48 Å, 8 Co (2 at 2.48, 4 at 2.54 and 2 at 2.61 Å) and 2 Ta at 2.63 Å [cuboctahedron]"}, "shortest_distances_of_other_pairs_Å": {"Ta–Ta": 3.59, "Fe–Fe": 3.59, "Ta–Fe": 3.64}, "lowest_mixture_of_other_formulas": [{"formula": "Co", "share_of_atoms": 0.472}, {"formula": "TaCo", "space_group": "Pm-3m", "share_of_atoms": 0.333, "formation_energy_eV_per_atom": -0.207, "structure_is_from": "the Materials Project"}, {"formula": "Fe3Co4", "space_group": "I4/mmm", "share_of_atoms": 0.194, "formation_energy_eV_per_atom": -0.189, "structure_is_from": "Alexandria"}], "energy_above_that_mixture_meV_per_atom": 64}, "structure": {"cell": {"a": 3.59, "c": 10.859}, "sites": [["Ta", "2g", 0, 0, 0.3349], ["Fe", "1a", 0, 0, 0], ["Co", "1c", 0.5, 0.5, 0], ["Co", "2e", 0, 0.5, 0.5], ["Co", "2h", 0.5, 0.5, 0.3317], ["Co", "4i", 0, 0.5, 0.1574]], "relaxed_in": "r²SCAN", "before_relaxation": {"source": "a calculated one from the Alexandria database", "space_group": "P4/mmm", "cell": {"a": 3.623, "c": 10.818}, "sites": [["Ta", "2g", 0, 0, 0.3312], ["Fe", "1a", 0, 0, 0], ["Co", "1c", 0.5, 0.5, 0], ["Co", "2e", 0, 0.5, 0.5], ["Co", "2h", 0.5, 0.5, 0.3306], ["Co", "4i", 0, 0.5, 0.1568]]}}, "run_times": {"relaxation_and_ground_state": ["The learned potential PET-OMat, first guess at the structure, which DFT may not use (12 atoms): 7 s on 4 vCPUs (Intel Xeon).", "r²SCAN single point, 20 runs (12 atoms): from 14 s (324 k-points, light settings) to 71 s (324 k-points, spin-polarised, light settings) on 4 vCPUs (Intel Xeon), summing to 15 min.", "r²SCAN single point, 12 runs (spin-polarised): from 12 s (12 atoms, 588 k-points) to 67 s (24 atoms, 192 k-points, light settings) on 16 vCPUs, summing to 7.9 min.", "r²SCAN relaxation, 3 runs (spin-polarised): from 10 s (12 atoms, 256 k-points, 3 steps) to 19 s (24 atoms, 128 k-points, 5 steps) on 16 vCPUs (AMD EPYC), summing to 40 s.", "r²SCAN single point, 2 runs (24 atoms, 192 k-points, spin-polarised, light settings): 4.0 to 35 min each on 16 vCPUs (Intel Xeon).", "r²SCAN relaxation, with its SCF unconverged (24 atoms, 128 k-points, spin-polarised): 7.1 min on 16 vCPUs (Intel Xeon).", "r²SCAN relaxation (24 atoms, 128 k-points, spin-polarised, 8 steps): 41 min on 32 vCPUs (Intel Xeon).", "r²SCAN single point with band energies (12 atoms, 588 k-points, bands at 170 k-points, spin-polarised): 15 s on 16 vCPUs (AMD EPYC).", "r²SCAN single point with density of states (12 atoms, 128 k-points, 1,024-point k-mesh for the density of states, spin-polarised): 9 s on 16 vCPUs (AMD EPYC).", "r²SCAN+SOC single point with density of states (12 atoms, 128 k-points, 1,024-point k-mesh for the density of states): 24 s on 16 vCPUs (AMD EPYC).", "Together these used 38 vCPU-hours."]}}